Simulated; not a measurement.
{"formula": "AmN", "space_group": "Fm-3m", "property": "optical response and colour of a metal", "method": {"name": "r²SCAN", "program": "dft", "known_error": "In our tests on 21 metals, its reflectance near 633 nm missed the measured one by 4 percentage points in the median, but by 19 to 28 in copper, TiN and AuAl₂, and in an earlier test by 38 in VN."}, "notes": ["The spectrum is that of independent particles, without local fields or spin–orbit coupling. The free electrons' damping isn't calculated, but taken as 0.1 eV. The transitions between bands are smeared by 0.1 eV, and their lifetimes, which would smooth peaks and dips, are left out.", "A reflectance is a flat surface's at normal incidence, and the colour is that of its mirror reflection in daylight. They and ε are means over polarisations. The film is free-standing and has that mean ε, and the sunlight is AM1.5G. The sphere is far smaller than the wavelength, and a value for a range is a mean over photon energy. The dip is the lowest clear local minimum from 390 to 750 nm, and its place is only rough.", "These are the figures of the magnetic order that is given, and can change much with that order. The plasma energy and colour can be far off if the moments are false. Correlation, which makes the electrons of a narrow f band heavier, is left out, so the real plasma energies are probably lower. r²SCAN misplaces the f levels of Am, so the transitions from or to them are unreliable.", "The lowest plasmon is taken as the first energy at which ε₁ rises through zero with an ε₂ under 2, or under 5 if that zero is sharp. The strongest peak of energy loss can lie far higher. Over 8 eV ε₁ often grazes zero, so the plasmon can be many eV wide, and another zero could have counted. Its energy hasn't been tested against measurement.", "The remaining notes are on the crystal's structure and ground state.", "Rough estimates, from structures that learned potentials relaxed, put some other structures of this formula higher, and DFT didn't calculate them.", "Nearly all the compounds of Am from which the hull is built are copies of like elements' compounds, so a missing competing phase is likelier than usual.", "A partly filled 5f shell has several states in r²SCAN, and a calculation can end in one that is up to 0.1 eV per atom above the lowest, with another gap and another ranking of the magnetic orders. In our tests, r²SCAN's volumes for metals with moments on americium ran from 4 to 15% too large. In our tests against measurement, r²SCAN bound trivalent americium too weakly, by about 0.8 eV for each Am atom, and tetravalent by 0.4. So it can make americium divalent where it really isn't.", "The ground state's moments on americium are the spins alone, without the orbital moments that spin–orbit coupling brings. In trivalent americium, the usual kind, the orbital moment cancels the spin, so americium may really have no moment.", "DFT can miss strong correlation in the 5f bands of americium, so the real states at the Fermi level may be quite different.", "r²SCAN can give a metal moments that are too large, or that the real one lacks, and can choose the wrong order."], "caution": "The crystal's structure or ground state is in some doubt; see the notes after the results.", "structure": {"cell": {"a": 5.003}, "sites": [["Am", "4a", 0, 0, 0], ["N", "4b", 0.5, 0.5, 0.5]], "relaxed_in": "r²SCAN", "starting_structure": "a guess, made by putting other elements into another crystal's structure, with its cell estimated from like compounds, by learned potentials and a fit to DFT's volumes"}, "values": {"unscreened_plasma_energy_of_free_electrons_eV": 3.64, "lowest_plasmon_eV": 13.66, "interband_onset_eV": null, "reflectance_percent": {"450 nm": 28, "550 nm": 21, "633 nm": 20, "650 nm": 21}, "permittivity_at_633_nm": {"ε1": 3.0, "ε2": 4.0}, "dip_in_reflectance": {"wavelength_nm": 600, "reflectance_percent": 20}, "interband_ε2": {"0.5 eV": 9.0, "0.75 eV": 6.9, "1 eV": 11, "1.25 eV": 9.3, "1.5 eV": 6.4, "2 eV": 3.8, "3 eV": 6.1, "5 eV": 3.3}, "colour_CIELAB": {"L*": 53, "a*": 1, "b*": -11, "C*": 11}, "sunlight_absorbed_by_an_opaque_piece_percent": 64, "daylight_through_a_10_nm_film_percent": 65, "absorption_of_a_small_sphere_in_water_um2_per_um3": {"400 to 700 nm": 14, "700 to 1350 nm": 15}, "mean_interband_ε2_from_800_to_2500_nm": 8.5}, "ground_state": {"method": "r²SCAN", "program": "dft", "energy_above_hull_meV_per_atom": 0, "magnetic_order": "ferromagnetic", "kind_of_order_is_decided_in_this_method": false}, "notes_on_the_results": {"notes": ["The DFT code found the electrons' ground state again for the spectrum, with its own PAW datasets, at the structure that an earlier build had relaxed. The spectrum's ε₁ includes, at each photon energy, the part from the empty bands above those that are summed, and from the atoms' cores where their datasets allow that.", "The mean ε₁ first rises through zero at 1.55 eV, but with an ε₂ of 6.3 that is too damped to count as a plasmon. The lowest zero that is sharp, or has little loss, is the plasmon at 13.66 eV.", "Up to 8 eV, the mean ε₂ of the transitions between bands has local peaks of 11 at 1.1 eV, 7.5 at 3.4 eV and 6.1 at 6.4 eV. It is already over 1 at 0.3 eV, the lowest energy that is looked at, so no onset is given. A clear window, in which it stays under 1 just above the plasmon, is looked for only where the plasmon lies under 5 eV.", "Between 0.5 and 5 eV, a small sphere of it in water absorbs with its most prominent peak at 4.58 eV, where its cross-section for each volume is 39 μm² per μm³ and ε is 2.5 + 4.5i. The sphere's plasmon needs ε₁ near −3.5 and a small ε₂.", "The remaining notes are on the crystal's structure and ground state.", "Spin–orbit coupling takes the ground state's density of states at the Fermi level from 1.02 to 1.41 per eV per atom. So large a change may come from a sharp peak, and is then unreliable.", "Its orders lie further apart than couplings of spins could put them, mostly by their fillings of the 5f orbitals, so the order is in doubt."]}, "run_times": {"this_property": ["r²SCAN single point with independent-particle optics (2 atoms, 19×19×19 k-mesh, 23 empty bands, k·p interpolation between the k-points, spin-polarised): 14 s on 16 vCPUs (Intel Xeon)."]}}